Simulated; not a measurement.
{"formula": "Sr2Pd4SnAs3", "space_group": "P-4m2", "property": "Bader charges", "method": {"name": "r²SCAN, with Bader's analysis of the density", "program": "our DFT code", "known_error": "In our tests on over 100 crystals, our DFT code's and VASP's mean charges of an element differed by 0.01 e in the median, and by about 0.3 e at most, in perchlorates, where our DFT code's match a calculation with all the electrons."}, "notes": ["Sites are numbered by element in the order of the structure's list, and are given only where an element's atoms differ by 0.05 e or more.", "A Bader charge is not an oxidation state: in a salt it's usually smaller, and in an alloy it also counts how the atoms share the space.", "Our own script averages the atoms' charges, and gives any maximum of the density on a bond between two like atoms of a non-metal or metalloid to those atoms.", "Electrons between the atoms, as in an electride, count as an atom's unless the density has a maximum there.", "The values leave out spin–orbit coupling."], "structure": {"cell": {"a": 4.417, "c": 10.603}, "sites": [["Sr", "2g", 0, 0.5, 0.2376], ["Pd", "1a", 0, 0, 0], ["Pd", "1b", 0.5, 0.5, 0], ["Pd", "2g", 0, 0.5, 0.6398], ["Sn", "1c", 0.5, 0.5, 0.5], ["As", "1d", 0, 0, 0.5], ["As", "2g", 0, 0.5, 0.8749]], "relaxed_in": "r²SCAN", "starting_structure": "a calculated one from the Alexandria database"}, "values": {"mean_charges_e": {"Sr": 1.43, "Pd": -0.49, "Sn": 0.38, "As": -0.43}, "charges_of_unlike_sites_e": {"Pd1": -0.32, "Pd2": -0.32, "Pd3": -0.66}, "mean_basin_volumes_Å3": {"Sr": 18.5, "Pd": 20.8, "Sn": 21.8, "As": 21.7}}, "ground_state": {"method": "r²SCAN", "program": "our DFT code", "energy_above_hull_meV_per_atom": 64, "magnetic_order": "none"}, "run_times": {"this_property": ["Our DFT code, r²SCAN single point with Bader charges (10 atoms, 432 k-points): 51 s on 4 vCPUs (AMD EPYC)."]}}